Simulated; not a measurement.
{"formula": "Au5SnSi", "space_group": "P4/mmm", "property": "relaxed structure and formation energy", "method": {"name": "r²SCAN", "program": "dft", "known_error": "On alloys and other crystals with few anions or none in our tests, it missed measured formation enthalpies by 0.05 eV per atom and volumes by 1.5% on average. Its competing phases and elements may have used any of our builds. Put on one zero, their energies agreed within 0.13 meV per atom in nine of ten, but about one magnetic run in fifty ended in another state."}, "notes": ["A learned potential took the relaxation's first steps, and DFT finished it. No distortion of lower symmetry was looked for, except any that an order of spins or orbitals brings, so the crystal may be unstable against one.", "The values with spin–orbit coupling rest on a further run, with no atom moved. All the others leave it out.", "The hull is built from a list of measured and predicted phases of these elements, in the same method. Most of those were relaxed by a learned potential and then loosely by DFT, which in a few left the potential's cell as it was.", "In our tests the cohesive energies of 22 transition metals missed by 0.4 eV per atom on average, and a compound carries its elements' errors in proportion.", "The states at the Fermi level are averaged over about 0.1 eV.", "A label such as Au1 counts that element's sites, in the structure's order.", "The formation energy is relative to fcc Au, grey Sn and diamond Si.", "Our list of phases has no other structure of this formula, so none was compared.", "r²SCAN puts grey tin, the reference for Sn, about 0.1 eV per atom too far below white tin, the metal (against the real difference in Mehl et al., arXiv:2010.07168). So a metal's formation energy can be about 0.1 eV too high for each Sn atom, as our fit to measured intermetallics also finds, with a wide scatter. That changes its energy above the hull only where elemental Sn is a competing phase."], "structure": {"cell": {"a": 4.296, "c": 7.026}, "sites": [["Au", "1a", 0, 0, 0], ["Au", "4i", 0, 0.5, 0.2969], ["Sn", "1c", 0.5, 0.5, 0], ["Si", "1b", 0, 0, 0.5]], "relaxed_in": "r²SCAN", "before_relaxation": {"source": "a calculated one from the Alexandria database", "space_group": "P4/mmm", "cell": {"a": 4.374, "c": 7}, "sites": [["Au", "1a", 0, 0, 0], ["Au", "4i", 0, 0.5, 0.2954], ["Sn", "1c", 0.5, 0.5, 0], ["Si", "1b", 0, 0, 0.5]]}}, "values": {"formation_energy_eV_per_atom": 0.02, "energy_above_hull_meV_per_atom": 71, "cohesive_energy_eV_per_atom": 3.56, "band_gap_eV": 0.0, "states_at_fermi_level_per_eV_per_atom": 0.33, "unenhanced_sommerfeld_coefficient_mJ_per_K2_per_mol_of_atoms": 0.77, "density_g_per_cm3": 14.49, "volume_Å3_per_atom": 18.52, "magnetic_order": "none", "formation_energy_with_spin_orbit_eV_per_atom": 0.019, "band_gap_with_spin_orbit_eV": 0.0, "states_at_fermi_level_with_spin_orbit_per_eV_per_atom": 0.33, "dimensions_of_bonding": 3, "is_polar": false, "nearest_neighbours_Å": {"Au–Si": 2.58, "Au–Au": 2.85, "Au–Sn": 2.99}, "neighbours": {"Au1": "8 Au at 2.99 Å and 4 Sn at 3.04 Å [cuboctahedron]", "Au2": "2 Si at 2.58 Å (113° apart), 7 Au (1 at 2.85, 2 at 2.99 and 4 at 3.04 Å) and 2 Sn at 2.99 Å", "Sn": "12 Au (8 at 2.99 and 4 at 3.04 Å) [cuboctahedron]", "Si": "8 Au at 2.58 Å [cube]"}, "lowest_mixture_of_other_formulas": [{"formula": "Au4Si", "space_group": "I-42m", "share_of_atoms": 0.714, "formation_energy_eV_per_atom": -0.019, "structure_is_from": "OQMD"}, {"formula": "AuSn", "space_group": "P6_3/mmc", "share_of_atoms": 0.286, "formation_energy_eV_per_atom": -0.13, "structure_is_from": "the Materials Project"}], "energy_above_that_mixture_meV_per_atom": 71}, "notes_on_the_results": {"notes": ["No lower state came from starting with parallel spins."]}, "run_times": {"relaxation_and_ground_state": ["The learned potential PET-MAD, first guess at the structure, which DFT may not use (7 atoms): 11 s on 4 vCPUs (AMD EPYC).", "r²SCAN single point, 5 runs (7 atoms): from 7 s (256 k-points, light settings) to 13 s (640 k-points) on 4 vCPUs (AMD EPYC), summing to 50 s.", "r²SCAN relaxation (7 atoms, 294 k-points, 7 steps): 23 s on 4 vCPUs (AMD EPYC).", "r²SCAN relaxation (7 atoms, 640 k-points, 4 steps): 9 s on 16 vCPUs (AMD EPYC).", "r²SCAN single point with band energies (7 atoms, 384 k-points, bands at 160 k-points): 15 s on 4 vCPUs (AMD EPYC).", "r²SCAN single point with density of states (7 atoms, 128 k-points, 1,024-point k-mesh for the density of states): 14 s on 4 vCPUs (AMD EPYC).", "r²SCAN+SOC single point with density of states (7 atoms, 128 k-points, 1,024-point k-mesh for the density of states): 16 s on 16 vCPUs (AMD EPYC).", "Together these used 14 vCPU-minutes."]}}